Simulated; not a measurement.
{"formula": "YNiPdSi2", "space_group": "I-4m2", "property": "relaxed structure and formation energy", "method": {"name": "r²SCAN", "program": "dft", "known_error": "On alloys and other crystals with few anions or none in our tests, it missed measured formation enthalpies by 0.05 eV per atom and volumes by 1.5% on average. Its competing phases and elements may have used any of our builds. Put on one zero, their energies agreed within 0.13 meV per atom in nine of ten, but about one magnetic run in fifty ended in another state."}, "notes": ["A learned potential took the relaxation's first steps, and DFT finished it. No distortion of lower symmetry was looked for, except any that an order of spins or orbitals brings, so the crystal may be unstable against one.", "The hull is built from a list of measured and predicted phases of these elements, in the same method. Most of those were relaxed by a learned potential and then loosely by DFT, which in a few left the potential's cell as it was.", "In our tests the cohesive energies of 22 transition metals missed by 0.4 eV per atom on average, and a compound carries its elements' errors in proportion.", "The states at the Fermi level are averaged over about 0.1 eV.", "Our list of phases has no other structure of this formula, so none was compared."], "structure": {"cell": {"a": 4.043, "c": 9.747}, "sites": [["Y", "2a", 0, 0, 0], ["Ni", "2c", 0, 0.5, 0.25], ["Pd", "2d", 0, 0.5, 0.75], ["Si", "4e", 0, 0, 0.3786]], "relaxed_in": "r²SCAN", "before_relaxation": {"source": "a calculated one from the Open Quantum Materials Database", "space_group": "I-4m2", "cell": {"a": 4.062, "c": 9.85}, "sites": [["Y", "2a", 0, 0, 0], ["Ni", "2c", 0, 0.5, 0.25], ["Pd", "2d", 0, 0.5, 0.75], ["Si", "4e", 0, 0, 0.3801]]}}, "values": {"formation_energy_eV_per_atom": -0.892, "energy_above_hull_meV_per_atom": 32, "cohesive_energy_eV_per_atom": 5.33, "band_gap_eV": 0.0, "states_at_fermi_level_per_eV_per_atom": 0.55, "unenhanced_sommerfeld_coefficient_mJ_per_K2_per_mol_of_atoms": 1.29, "density_g_per_cm3": 6.47, "volume_Å3_per_atom": 15.93, "magnetic_order": "none", "dimensions_of_bonding": 3, "is_polar": false, "nearest_neighbours_Å": {"Si–Si": 2.37, "Ni–Si": 2.38, "Pd–Si": 2.38, "Y–Si": 3.09}, "neighbours": {"Y": "8 Si at 3.09 Å, 4 Ni at 3.17 Å and 4 Pd at 3.17 Å [2 more Si at 3.69 Å]", "Ni": "4 Si at 2.38 Å, 4 Pd at 2.86 Å and 4 Y at 3.17 Å", "Pd": "4 Si at 2.38 Å, 4 Ni at 2.86 Å and 4 Y at 3.17 Å", "Si": "1 Si at 2.37 Å, 2 Ni at 2.38 Å, 2 Pd at 2.38 Å and 4 Y at 3.09 Å [1 more Y at 3.69 Å]"}, "lowest_mixture_of_other_formulas": [{"formula": "YNi2Si2", "space_group": "I4/mmm", "share_of_atoms": 0.5, "formation_energy_eV_per_atom": -0.873, "structure_is_from": "the Materials Project"}, {"formula": "YPd2Si2", "space_group": "I4/mmm", "share_of_atoms": 0.5, "formation_energy_eV_per_atom": -0.976, "structure_is_from": "the Materials Project"}], "energy_above_that_mixture_meV_per_atom": 32}, "notes_on_the_results": {"notes": ["The formation energy is relative to hcp Y (ferromagnetic in r²SCAN, unlike the real metal; the moments lower that metal by about 40 meV per Y atom), ferromagnetic fcc Ni, fcc Pd (ferromagnetic in r²SCAN, unlike the real metal; the moments lower that metal by about 10 meV per Pd atom) and diamond Si.", "No lower state came from starting with parallel or opposed spins."]}, "run_times": {"relaxation_and_ground_state": ["The learned potential PET-OMat, first guess at the structure, which DFT may not use (5 atoms): 11 s on 4 vCPUs (AMD EPYC).", "r²SCAN single point, 11 runs: from 7 s (5 atoms, 432 k-points, light settings) to 27 s (10 atoms, 216 k-points, spin-polarised, light settings) on 4 vCPUs (AMD EPYC), summing to 2.1 min.", "r²SCAN single point (10 atoms, 256 k-points, spin-polarised, light settings): 13 s on 16 vCPUs (AMD EPYC).", "r²SCAN relaxation (5 atoms, 512 k-points, 6 steps): 16 s on 4 vCPUs (AMD EPYC).", "r²SCAN single point with band energies (5 atoms, 576 k-points, bands at 284 k-points): 23 s on 4 vCPUs (AMD EPYC).", "Together these used 15 vCPU-minutes."]}}